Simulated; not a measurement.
{"material": "amorphous La₂O₃", "defect": "Mg in place of La", "method": "These results are calculated by density functional theory, in the hybrid HSE06 unless a key names another functional. The film is modelled by 6 periodic cells, with no surface, which were chosen from 9 for a low energy and a wide gap. First the learned potential PET-MAD-S 1.6 quenched them from the melt at about 400 K/ps, with springs to keep hot anions from pairing. r²SCAN then aged each by keeping whichever of over 100 local disturbances lowered it, and r²SCAN+rVV10 relaxed it to zero stress. Plain r²SCAN then relaxed its atoms once more. Each site is a random La atom of a cell. The film only relaxes about the defect, and isn't melted or annealed with it, so an impurity that was there during growth may be bonded otherwise. Our plane-wave PAW DFT code relaxed each charge at fixed volume and spin, first in r²SCAN (500 eV) from distorted starts and from the neighbouring charges' structures, and then in HSE06 (450 eV) from the best of those, at Γ. Spin–orbit coupling and zero-point motion are left out. Charged cells have Kumagai and Oba's correction, and vertical levels that of Gake et al., both in our own code, with the film's dielectric constants from perturbation theory in r²SCAN, at Γ in one to three of its cells.", "known_error": "In our tests, mostly on vacancies, H and main-group guests in oxides and nitrides, a site's thermodynamic level in HSE06 moved by 0.05 eV in VASP at the same structures (root mean square), by 0.2 in a cell four times as large, and by 0.2 with 60% more starts, which moved a mean of six sites by 0.1. Most hardly moved, and a few by 1 eV or more. Those starts moved HSE06's vertical levels by 0.4 eV, and formation energies in both HSE06 and r²SCAN by 0.2, apart from two sites in Si₃N₄. Where we compared them, HSE06's gaps of such cells lay from about 1.5 eV under measured ones (SiO₂ and AlN) to about 1 over (Nb₂O₅), so whether a level near an edge is in a real film's gap isn't settled.", "check_against_measurements": "In HSE06, eleven vertical levels in amorphous oxides were 0.9 eV from measured absorption, photoemission and detrapping energies (root mean square), which misses our bar of 0.6, though an absorption also has the attraction that these leave out. The error in a change was 1.2 eV, against 2.1 for predicting none. HSE06's thermodynamic levels in two silicate glasses failed against redox potentials in melts: under 80% of pairs were in order, and changes were worse than predicting none. A melt compensates each charge and these cells don't, and the errors follow the defect's charge, by about 1 eV for each unit.", "definitions": "A level is the Fermi level at which two relaxed charges are equal in energy, whatever barrier lies between them. A vertical level keeps the atoms of its first charge, and has no attraction between electron and hole. Each method's edges are its own highest filled and lowest empty levels of the same cell with nothing added. They can be tail states, and they and the film's own traps can lie on the miscoordinated atoms that a fast quench leaves. U is the level at which a charge gains an electron less that at which it loses one. It is given only at sites where every carrier is on or beside the defect, and the spin on the Mg changes in both steps with no bond between anions made or broken, so its mean needn't be the difference of the mean levels. A carrier counts as spread if under about half of it lies in a sphere of 15 atoms' volume. So small a cell can't hold a shallow, hydrogen-like state. A state with no unpaired electron is spin-restricted. Each method has its own state of each charge, which is the lowest that it found, except that one with a spread carrier has to be 0.7 eV lower to count, and one with a carrier trapped elsewhere 0.5 eV. Charges that weren't tried can be lower, as the film itself can trap further carriers. A bond is any contact within 0.45 Å of the covalent radii's sum that no third atom bridges at over 80°. Formation energies have the Fermi level at the method's own valence edge, and exchange atoms with hcp Mg and double hcp La. They leave out what the glass itself gained, where undoing the defect shows a gain. If the Mg held all the change, its formal valence would be the charge plus 3. An atom's spin or share is that in its Voronoi cell.", "charges_tried": ["0", "−1"], "site": "5 of 6", "place_angstrom": [5.96, 11.67, 10.76], "bonds_of_the_La_that_was_there_in_r2scan": "O at 2.37, O at 2.38, O at 2.42, O at 2.42, O at 2.55, O at 2.55, O at 2.86 Å", "the_host_cells_atoms_by_number_of_bonds_in_r2scan": {"La": {"5": 8, "6": 17, "7": 15, "8": 2}, "O": {"3": 3, "4": 47, "5": 12, "6": 1}}, "structure_before_relaxing_made_from_the_r2scan_host": {"lattice_angstrom": [[12.421, 0.421, 0.186], [0.425, 12.312, 0.241], [0.185, 0.238, 12.143]], "positions_angstrom": {"La1": [4.16, 7.69, 5.84], "La2": [9.65, 11.9, 9.86], "La3": [10.95, 7.91, 4.19], "La4": [7.41, 8.99, 4.88], "La5": [1.46, 9.87, 4.12], "La6": [0.98, 8.54, 7.6], "La7": [1.62, 6.64, 2.17], "La8": [3.49, 9.17, 10.96], "La9": [10.35, 8.55, 9.67], "La10": [2.48, 11.75, 0.96], "La11": [3.89, 10.97, 7.68], "La12": [0.43, 1.17, 6.45], "La13": [2.88, 1.97, 9.9], "La14": [11.09, 0.85, 3.43], "La15": [8.38, 11.49, 2.75], "La16": [4.83, 6.02, 12.04], "La17": [8.47, 5.75, 6.68], "La18": [6.52, 2.39, 9.13], "La19": [6.88, 8.6, 8.55], "La20": [10.77, 6.17, 0.32], "La21": [4.8, 8.68, 2.32], "La22": [4.47, 5.54, 8.35], "La23": [11.04, 4.44, 4.1], "La24": [4.81, 12.5, 3.65], "La25": [1.34, 4.95, 6.2], "La26": [11.62, 10.38, 1.04], "La27": [1.58, 5.58, 10.2], "La28": [1.01, 11.6, 9.94], "La29": [7.2, 2.44, 3.92], "La30": [7.65, 8.65, 12.23], "La31": [7.83, 6.08, 2.73], "La32": [10.48, 10.85, 6.29], "La33": [9.29, 2.31, 6.63], "La34": [1.57, 3.12, 1.08], "La35": [8.09, 5.39, 10.48], "La36": [11.13, 4.41, 8.86], "La37": [4.08, 2.4, 6.28], "La38": [5.24, 2.47, 0.69], "La39": [7.07, 12.0, 6.69], "La40": [11.02, 2.14, 12.18], "La41": [4.62, 4.96, 3.65], "O42": [3.0, 7.71, 3.79], "O43": [6.21, 4.19, 10.94], "O44": [0.93, 1.55, 11.61], "O45": [8.65, 6.51, 12.48], "O46": [6.22, 6.57, 7.38], "O47": [10.91, 5.13, 6.61], "O48": [0.17, 11.58, 5.33], "O49": [8.94, 6.93, 8.77], "O50": [10.26, 6.12, 2.58], "O51": [5.58, 9.43, 6.55], "O52": [8.47, 3.92, 8.38], "O53": [4.4, 3.28, 8.46], "O54": [2.92, 3.92, 11.28], "O55": [3.86, 4.99, 5.91], "O56": [12.84, 6.0, 4.26], "O57": [6.54, 7.21, 10.6], "O58": [2.16, 9.82, 9.03], "O59": [6.74, 2.1, 6.32], "O60": [6.37, 0.97, 2.03], "O61": [1.81, 2.81, 5.64], "O62": [5.86, 7.16, 4.21], "O63": [1.36, 10.24, 11.85], "O64": [5.23, 9.75, 0.22], "O65": [5.13, 9.86, 9.39], "O66": [8.86, 0.67, 4.42], "O67": [4.46, 12.48, 5.9], "O68": [12.52, 8.84, 2.68], "O69": [11.47, 10.37, 8.65], "O70": [3.43, 11.86, 10.85], "O71": [0.65, 5.27, 0.39], "O72": [5.96, 6.87, 1.39], "O73": [3.56, 6.82, 10.21], "O74": [2.58, 9.47, 6.21], "O75": [9.76, 10.01, 4.17], "O76": [1.96, 0.55, 8.1], "O77": [4.83, 2.62, 4.08], "O78": [1.05, 4.01, 8.54], "O79": [11.15, 2.11, 8.19], "O80": [6.52, 4.14, 2.39], "O81": [6.75, 11.35, 4.43], "O82": [8.04, 13.15, 10.68], "O83": [10.39, 4.28, 11.19], "O84": [0.61, 11.32, 2.32], "O85": [4.95, 1.61, 10.93], "O86": [12.11, 9.07, 5.85], "O87": [11.63, 2.87, 2.13], "O88": [8.2, 9.97, 10.22], "O89": [8.64, 4.17, 4.69], "O90": [7.45, 9.22, 2.36], "O91": [10.29, 12.47, 1.75], "O92": [10.29, 8.6, -0.15], "O93": [3.28, 4.7, 1.86], "O94": [2.38, 6.64, 7.57], "O95": [11.16, 2.42, 5.19], "O96": [3.21, 1.4, 1.52], "O97": [11.44, 12.35, 11.29], "O98": [5.79, 12.6, 8.54], "O99": [9.22, 12.53, 7.67], "O100": [3.27, 7.61, 0.82], "O101": [3.46, 10.71, 2.91], "O102": [8.82, 7.14, 4.86], "O103": [11.84, 6.82, 9.96], "O104": [8.43, 9.8, 6.94], "Mg105": [5.96, 11.67, 10.76]}}, "gap_in_hse06_ev": 4.7, "gap_in_r2scan_ev": 3.69, "levels": [{"charges": "0/−1", "above_valence_edge_in_hse06_ev": 0.91, "below_conduction_edge_in_hse06_ev": 3.78, "above_valence_edge_in_r2scan_ev": 0.3, "notes_on_hse06": ["Here the spin changes on the atoms beside the Mg, and hardly on the Mg itself."]}], "vertical_levels": [{"from_charge": "0", "to_charge": "−1", "above_valence_edge_in_hse06_ev": 2.81, "below_conduction_edge_in_hse06_ev": 1.88}], "states_in_hse06": [{"charge": "0", "unpaired_electrons": 1, "carriers": "on or beside the defect", "lowest_of_the_charges_tried_at_fermi_levels": "below 0.91 eV", "formation_energy_in_r2scan_ev": 4.16, "bonds_of_the_added_Mg": "O at 2.06, O at 2.10, O at 2.10, O at 2.12, O at 2.13 Å", "atoms_with_most_spin": [{"atom": "O70", "spin": 0.6, "from_the_added_atom_angstrom": 2.1, "bonds": "Mg at 2.13, La at 2.50, La at 2.58, La at 2.86, La at 2.89, La at 2.89 Å"}, {"atom": "O76", "spin": 0.34, "from_the_added_atom_angstrom": 3.9, "bonds": "La at 2.38, La at 2.46, La at 2.55, La at 2.57 Å"}], "other_minima": [{"uncorrected_energy_over_this_in_hse06_ev": 0.08, "unpaired_electrons": 1}, {"uncorrected_energy_over_this_in_hse06_ev": 0.2, "unpaired_electrons": 1}], "unpaired_electrons_tried_in_either_method": [1], "starts": {"HSE06": 3, "r²SCAN": 9}, "largest_force_ev_per_angstrom": 0.017, "relaxed_positions_of_atoms_that_moved_over_0.15_angstrom": {"La2": [9.26, 11.87, 9.79], "La6": [0.92, 8.35, 7.54], "La11": [3.78, 10.79, 7.63], "La13": [2.67, 2.14, 9.86], "La14": [11.13, 0.95, 3.3], "La18": [6.53, 2.3, 9.41], "La20": [10.73, 6.03, 0.51], "La21": [4.75, 8.8, 2.18], "La28": [0.78, 11.43, 9.76], "La30": [7.85, 8.55, 12.26], "La34": [1.43, 3.04, 1.05], "La36": [11.27, 4.53, 8.84], "La38": [5.08, 2.34, 0.69], "La40": [10.47, 1.92, 11.79], "O43": [6.21, 4.11, 11.09], "O49": [9.1, 6.85, 8.88], "O58": [2.06, 9.67, 8.96], "O64": [4.46, 10.37, 0.12], "O66": [8.88, 0.8, 4.15], "O67": [4.64, 12.48, 6.17], "O70": [3.27, 11.96, 10.22], "O78": [1.22, 3.98, 8.7], "O79": [11.24, 2.26, 8.2], "O80": [6.51, 4.21, 2.53], "O82": [8.96, 13.9, 10.89], "O83": [10.41, 4.43, 11.1], "O85": [4.9, 1.36, 10.95], "O87": [11.67, 3.04, 2.31], "O88": [8.41, 9.71, 10.28], "O89": [8.63, 4.17, 4.89], "O90": [7.29, 9.43, 2.21], "O92": [10.37, 8.36, -0.06], "O94": [2.53, 6.64, 7.41], "O97": [11.25, 12.12, 11.14], "O98": [6.85, 12.3, 9.23], "O99": [9.36, 12.52, 7.57], "O103": [12.24, 7.07, 9.41], "Mg105": [5.35, 11.7, 10.58]}}, {"charge": "−1", "unpaired_electrons": 0, "lowest_of_the_charges_tried_at_fermi_levels": "above 0.91 eV", "formation_energy_in_r2scan_ev": 4.46, "correction_included_in_hse06_ev": 0.19, "bonds_of_the_added_Mg": "O at 2.05, O at 2.10, O at 2.10, O at 2.14, O at 2.21 Å", "unpaired_electrons_tried_in_either_method": [0], "starts": {"HSE06": 1, "r²SCAN": 9}, "largest_force_ev_per_angstrom": 0.034, "relaxed_positions_of_atoms_that_moved_over_0.15_angstrom": {"La2": [9.38, 11.88, 9.78], "La9": [10.45, 8.5, 9.78], "La11": [3.79, 10.85, 7.61], "La14": [11.16, 0.92, 3.32], "La18": [6.66, 2.33, 9.43], "La20": [10.74, 6.12, 0.5], "La30": [7.36, 8.78, 12.16], "La31": [7.73, 6.28, 2.7], "La34": [1.43, 3.03, 1.01], "La36": [11.21, 4.54, 8.82], "La39": [7.1, 12.01, 6.85], "La40": [10.56, 1.91, 11.83], "O43": [6.23, 4.15, 11.12], "O45": [8.64, 6.75, 12.44], "O53": [4.55, 3.17, 8.5], "O64": [5.1, 9.94, 0.12], "O65": [5.13, 10.04, 9.36], "O66": [8.89, 0.78, 4.12], "O67": [4.69, 12.5, 6.14], "O69": [11.37, 10.25, 8.56], "O79": [11.23, 2.29, 8.19], "O80": [6.57, 4.26, 2.56], "O82": [9.06, 13.9, 10.89], "O83": [10.38, 4.58, 11.09], "O85": [5.07, 1.38, 10.99], "O87": [11.67, 2.99, 2.26], "O88": [8.45, 9.75, 10.31], "O89": [8.66, 4.12, 4.95], "O92": [10.88, 8.4, -0.13], "O94": [2.53, 6.67, 7.43], "O97": [11.38, 12.16, 11.13], "O98": [6.94, 12.33, 9.24], "O99": [9.4, 12.53, 7.55], "O103": [12.22, 7.06, 9.27], "Mg105": [5.46, 11.67, 10.64]}}]}